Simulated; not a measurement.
{"formula": "Li4TiO4", "space_group": "Cmcm", "property": "Seebeck coefficient against doping and temperature", "of": {"carriers": "holes"}, "method": {"name": "Boltzmann equation at a constant relaxation time, on r²SCAN's bands with spin–orbit coupling", "program": "The DFT code and BoltzTraP2 26.3.1", "known_error": "In our only tests with gaps over 1 eV in r²SCAN, on three oxides and TiCoSb, whose gaps reach 2.2 eV, it fell short of all 14 measured coefficients, typically by a third."}, "notes": ["BoltzTraP2 interpolated the bands from 148 k-points that symmetry leaves distinct, and misses further points near the edges by about 4 meV.", "Each mass is that of one parabolic band with as many holes and the same conductivity or Seebeck coefficient.", "The values without an axis are for grains of all orientations side by side.", "While one sign of carrier conducts, the coefficient depends on how the relaxation time changes with energy, and not on its length. The second set of values has scattering in proportion to the density of states, which in doped crystals missed measurements by more, nearly always falling short, and sometimes had the wrong sign.", "Doping only moves the Fermi level in the static crystal's bands, which is crude at 10²¹ per cm³. Phonon drag and polarons are left out, and whether the crystal can be so doped or so heated isn't calculated.", "The remaining notes are on the crystal's structure and ground state.", "In a wide-gap oxide of Ti, V, Nb, Ta, Mo or W, the gap in r²SCAN is typically 0 to 15% below the measured edge of absorption, by our tests."], "caution": "Some of these results are doubtful; see the notes after them.", "structure": {"cell": {"a": 7.884, "b": 7.357, "c": 6.12}, "sites": [["Li", "8e", 0.1593, 0, 0], ["Li", "8g", 0.1456, 0.2682, 0.25], ["Ti", "4c", 0, 0.6589, 0.25], ["O", "8f", 0, 0.2031, 0.5016], ["O", "8g", 0.1982, 0.5308, 0.25]], "relaxed_in": "r²SCAN", "starting_structure": "a calculated one from the Materials Project"}, "values": {"net_doping_per_cm3": [1e+18, 1e+19, 1e+20, 1e+21], "seebeck_coefficient_microvolt_per_K": {"300 K": [800, 601, 404, 211], "600 K": [870, 672, 474, 277], "900 K": [900, 702, 504, 305]}, "seebeck_coefficient_with_scattering_by_density_of_states_microvolt_per_K": {"300 K": [722, 525, 330, 163], "600 K": [840, 642, 444, 252], "900 K": [882, 684, 486, 289]}, "seebeck_coefficient_by_axis_microvolt_per_K": {"a": {"300 K": [789, 591, 394, 205], "600 K": [860, 661, 463, 266], "900 K": [891, 692, 494, 296]}, "b": {"300 K": [806, 608, 411, 222], "600 K": [899, 700, 502, 306], "900 K": [926, 728, 529, 331]}, "c": {"300 K": [802, 604, 406, 211], "600 K": [867, 668, 470, 272], "900 K": [896, 698, 499, 301]}}, "conductivity_over_relaxation_time_1e18_per_ohm_m_s": {"300 K": [0.0064, 0.064, 0.64, 5.9], "600 K": [0.0049, 0.048, 0.48, 4.7], "900 K": [0.0041, 0.041, 0.41, 4.0]}, "conductivity_over_relaxation_time_by_axis_1e18_per_ohm_m_s": {"a": {"300 K": [0.0045, 0.045, 0.45, 4.0], "600 K": [0.0031, 0.031, 0.31, 3.0], "900 K": [0.0025, 0.025, 0.25, 2.4]}, "b": {"300 K": [0.0027, 0.027, 0.27, 2.5], "600 K": [0.0024, 0.024, 0.24, 2.3], "900 K": [0.0023, 0.023, 0.23, 2.2]}, "c": {"300 K": [0.012, 0.12, 1.2, 11], "600 K": [0.009, 0.09, 0.9, 8.7], "900 K": [0.0074, 0.074, 0.74, 7.2]}}, "fermi_level_below_the_valence_band_top_eV": {"300 K": [-0.17, -0.11, -0.05, 0.01], "600 K": [-0.41, -0.29, -0.17, -0.05], "900 K": [-0.66, -0.48, -0.3, -0.12]}, "conductivity_mass_in_electron_masses": {"300 K": [4.4, 4.4, 4.4, 4.8], "600 K": [5.8, 5.8, 5.8, 6.0], "900 K": [6.9, 6.9, 7.0, 7.1]}, "seebeck_mass_in_electron_masses": {"300 K": [11, 11, 11, 11], "600 K": [9.3, 9.3, 9.2, 9.1], "900 K": [7.8, 7.8, 7.8, 7.6]}, "highest_power_factor_over_relaxation_time_1e10_W_per_m_K2_s": {"300 K": 26, "600 K": 36, "900 K": 37}, "doping_at_that_power_factor_per_cm3": {"300 K": 1e+21, "600 K": 1e+21, "900 K": 1e+21}, "seebeck_coefficient_at_that_power_factor_microvolt_per_K": {"300 K": 211, "600 K": 277, "900 K": 305}, "gap_of_these_bands_eV": 5.2}, "ground_state": {"method": "r²SCAN", "program": "dft", "energy_above_hull_meV_per_atom": 0, "magnetic_order": "none"}, "notes_on_the_results": {"notes": ["The bands have a gap of 5.20 eV, against a gap of 5.20 eV without spin–orbit coupling.", "Within 0.3 eV of their top, the valence bands have maxima at Γ (one valley), at a point near k = (0.58, 0, 0) (2 valleys, 0.01 eV lower), at the zone-boundary point k = (0.5, 0.5, 0) (2 valleys, 0.03 eV lower), at Γ (one valley, 0.06 eV lower) and further off at other points. Here k is in the reciprocal axes of the conventional cell. Valleys with a barrier of under 15 meV between them count as one.", "The highest power factor is sought among the dopings of 10¹⁷ to 10²¹ per cm³ that give the coefficient the carriers' own sign, and leave the Fermi level within 0.5 eV of the gap. At 300, 600 and 900 K it is still rising at one of those limits.", "The remaining notes are on the crystal's structure and ground state.", "Learned potentials relaxed some other structures of this formula and put them higher, and DFT didn't calculate them, so one may still be lower."]}, "run_times": {"this_property": ["r²SCAN+SOC single point with band energies, 2 runs (18 atoms, 54 k-points): 16 s (bands at 45 k-points) and 45 s (bands at 131 k-points) on 16 vCPUs (Intel Xeon).", "BoltzTraP2, band interpolation and Boltzmann transport (18 atoms, 21 bands, 148 irreducible k-points): 6 s on 4 vCPUs (AMD EPYC).", "BoltzTraP2, band interpolation and search for valleys (18 atoms, 21 bands, 148 irreducible k-points): 2 s on 4 vCPUs (AMD EPYC).", "Together these used 17 vCPU-minutes."]}}